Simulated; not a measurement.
{"formula": "EuMgH4", "space_group": "Cmc2_1", "property": "lattice thermal conductivity", "of": {"temperature_K": 300}, "method": {"name": "the phonons' Boltzmann equation with three-phonon, four-phonon and isotope scattering but none by spins, and wave-like tunnelling between branches, on forces from r²SCAN", "program": "The DFT code, phono3py 4.13 and FourPhonon 1.3, with our own scripts for the force constants", "known_error": "In our tests near 300 K, some in PBEsol, crystals that were too anharmonic for this method or had imaginary modes came out at 0.3 to 4 times the measured value."}, "notes": ["The crystal is taken as perfectly ordered, and any mixing of its elements on one kind of site, as in a solid solution, would usually lower the conductivity, and greatly if their masses differ widely.", "The forces are those of the ferromagnetic state that was calculated, at 0 K. Heat that the spins carry is left out, and so is their scattering of phonons. That scattering would lower the lattice's part, above all where the spins are disordered. In our test at 300 K, MnF₂, MnO and MnTe, and NiO and Fe₂O₃ with a U, came out at 0.7 to 1.4 times their measured conductivities, but Cr₂O₃ at 3.4 times.", "Wavevectors q are in the reciprocal axes of the conventional cell.", "The remaining notes are on the crystal's structure and ground state.", "r²SCAN can make the volume of a compound of divalent Eu 5% too small.", "r²SCAN puts europium's filled 4f states too high, so the real gap may be much wider than r²SCAN's.", "r²SCAN can choose the wrong magnetic order, or give one to a crystal that really has none."], "caution": "Some of these results are doubtful; see the notes after them.", "structure": {"cell": {"a": 3.863, "b": 13.105, "c": 5.542}, "sites": [["Eu", "4a", 0, 0.1516, 0], ["Mg", "4a", 0, 0.4163, 0.0505], ["H", "4a", 0, 0.068, 0.5965], ["H", "4a", 0, 0.2971, 0.2522], ["H", "4a", 0, 0.3322, 0.7725], ["H", "4a", 0, 0.4555, 0.4028]], "relaxed_in": "r²SCAN", "starting_structure": "a calculated one from the Materials Project"}, "values": {"conductivity_W_per_m_K": null}, "ground_state": {"method": "r²SCAN", "program": "dft", "energy_above_hull_meV_per_atom": 0, "magnetic_order": "ferromagnetic"}, "notes_on_the_results": {"notes": ["The conductivity isn't settled, since at 300 K the calculated widths of its phonons are on average 10.2% of their frequencies, and we trust this perturbation theory only up to 8%. The fitted force constants give no imaginary phonon.", "The solution itself came to 2.53 W/(m K), as a mean over directions. That and the figures below may be far off, and count as no values. In our tests, crystals that were too anharmonic mostly came out at 0.4 to 0.9 times their measured conductivities, but CuI at 4 times. The force constants were fitted to the forces in 118 randomly displaced supercells, with Born charges found by perturbation theory with PBEsol+U, on the crystal as relaxed in that, with a U of 8.8 eV on Eu.", "By direction, the solution came to 3.77 W/(m K) along a, 1.77 along b and 2.05 along c.", "The heat capacity is 1.79 MJ/(m³ K). In displacements as large as classical thermal motion's, the cubic forces are 21% of the harmonic ones. The strongest bonds set that figure, which says little of a loosely held atom. Over all the modes, most of which carry little heat, the phonons' widths are on average 10.2% of their frequencies. Four-phonon collisions make 20% of the scattering of those that carry the heat.", "Half of the heat is carried by phonons below 45 cm⁻¹, and nine tenths below 229, in a spectrum that reaches 1461 and whose widest gap runs from 279 to 365. Half is carried by free paths of over 29 nm, in modes that hold 0.61% of the heat capacity. Half is carried by phonons that are faster than 2.7 km/s, and half by those that live longer than 13 ps. These medians follow whichever modes still carry the heat, so more scattering can raise them. Those figures are of the mean over directions. In the worst one, half of the heat is carried by modes that hold 0.08% of the heat capacity, and the carriers' velocities have a median component that way of 2.3 km/s, and their lifetimes a median of 26 ps. In the best, those are 2.0%, 2.3 km/s and 3.7 ps.", "By frequency, in steps of 50 cm⁻¹ from zero, the shares of the heat are 60, 15, 5, 3, 11 and 2%, with 3% above 300. By branch, counted from the lowest at each wavevector, the first 6 carry 10, 36, 22, 2, 5 and 4%, and the other 30 together 20%.", "These are the 8 modes with the largest shares of the heat on this mesh of 702 wavevectors, each with its number of equivalent wavevectors, its frequency, speed and lifetime, and their joint share: branch 2 at q = (0, 1/3, 0), ×2, 24 cm⁻¹, 2.7 km/s, 120 ps, 7.4%; branch 2 at q = (0, 1/3, 1/9), ×4, 32 cm⁻¹, 2.8 km/s, 57 ps, 5.8%; branch 2 at q = (0, 0, 1/9), ×2, 22 cm⁻¹, 3.3 km/s, 71 ps, 4.6%; branch 3 at q = (1/13, 0, 0), ×2, 32 cm⁻¹, 4.7 km/s, 32 ps, 4.2%; branch 3 at q = (1/13, 0, 1/9), ×4, 47 cm⁻¹, 4.5 km/s, 17 ps, 3.7%; branch 2 at q = (1/13, 0, 0), ×2, 23 cm⁻¹, 3.3 km/s, 48 ps, 3.2%; branch 3 at q = (0, 0, 1/9), ×2, 25 cm⁻¹, 3.6 km/s, 38 ps, 3.0%; branch 3 at q = (1/13, 1/3, 0), ×4, 45 cm⁻¹, 3.9 km/s, 14 ps, 2.7%. The modes nearest Γ also stand for the longer waves that the mesh misses, so their shares, and those of the lowest frequencies, depend on the mesh. The four-phonon rates are sampled at random, so the lifetime and share of a mode that is scattered mostly that way can be far off.", "It would be 44% higher without four-phonon scattering, 2% higher with one isotope of each element, and the same by relaxation times, which treat every collision as resisting the flow. The rise without four-phonon scattering is more than those collisions' share suggests, partly since it rests on modes with little other scattering, which are sampled coarsely. Tunnelling between modes gives 10% of it, or 0.26 W/(m K), which is left out of the shares of the heat above. Our own correction for the longest sound waves, which phono3py's mesh samples poorly, gives 16% of the conductivity. In grains of 100 nm, whose walls scatter every phonon, it is 1.77 W/(m K), or 70% as much. That includes 0.26 W/(m K) of tunnelling, which was calculated again with the walls' scattering added to the modes' widths. Of the heat in those grains, tunnelling aside, half is carried below 69 cm⁻¹ and nine tenths below 246, and the lowest three branches carry 54%. With tunnelling, the conductivity within such a grain is 3.02 W/(m K) along a, 0.99 along b and 1.31 along c. Tunnelling isn't calculated again for the mean values without four-phonon scattering and with one isotope of each element, but is held at 0.26 W/(m K).", "By the fitted force constants, the lowest optical mode at Γ is 71 cm⁻¹, moving the atoms mostly along b, with 97% of its kinetic energy on Eu; and the lowest mode of the waves that double the cell, at q = (1/2, 1/2, 1/2), is 26 cm⁻¹, with 95% of its kinetic energy on Eu. Under 40 cm⁻¹ the fit can be off by tens of cm⁻¹, and can hide a weak instability. A mode can be low because its atoms are heavy, so these shares needn't show which atom is held most loosely.", "At 300 K its phonons are strongly damped. Heat then also shifts their frequencies, which is left out, and can change the value by a third or more. Hydrogen's zero-point motion is large, and its effect on the force constants is left out. In our test, r²SCAN gave LiH 1.5 times its measured conductivity, and NaH 3 times a pressed pellet's.", "A separate calculation of its harmonic spectrum, by frozen waves, found no imaginary mode at its own wavevectors.", "The remaining notes are on the crystal's structure and ground state.", "Learned potentials relaxed some other structures of this formula and put them higher, and DFT didn't calculate them, so one may still be lower."]}, "run_times": {"this_property": ["Drawing of randomly displaced supercells: 2 s on 4 vCPUs (AMD EPYC).", "r²SCAN single point, 122 runs (spin-polarised): from 17 s (36 atoms, 36 k-points) to 95 s (60 atoms, 4×4×4 k-mesh) on 16 vCPUs (AMD EPYC), summing to 82 min.", "PBEsol+U single point, 2 runs (12 atoms, spin-polarised): 11 s (72 k-points) and 27 s (320 k-points) on 4 vCPUs (AMD EPYC).", "PBEsol+U relaxation (12 atoms, 72 k-points, spin-polarised, 6 steps): 23 s on 4 vCPUs (AMD EPYC).", "PBEsol+U single point with band energies (12 atoms, 320 k-points, bands at 84 k-points, spin-polarised): 13 s on 16 vCPUs (AMD EPYC).", "PBEsol+U single point with band energies (12 atoms, 320 k-points, bands at 18 k-points, spin-polarised): 16 s on 4 vCPUs (AMD EPYC).", "PBEsol+U DFPT permittivity and Born charges with their ground state (12 atoms, 135 k-points, further k-points of its own for the field's response, spin-polarised): 22 s on 16 vCPUs (AMD EPYC).", "phono3py and FourPhonon, phonon Boltzmann transport with three-phonon scattering and randomly sampled four-phonon processes, after a fit of force constants to given forces (12 atoms, 702 three-phonon q-points): 4.3 min on 16 vCPUs (AMD EPYC).", "Together these used 23 vCPU-hours."]}}